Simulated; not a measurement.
{"formula": "Tl3CaCd2F9", "space_group": "P-3m1", "property": "spin–orbit splittings at the band edges", "method": {"name": "r²SCAN with spin–orbit coupling", "program": "dft", "known_error": "In our tests on 11 semiconductors with no atom heavier than tellurium, r²SCAN's split-off energies were typically 5% under the measured ones (in Carrier and Wei, arXiv:cond-mat/0403409), while its gaps are usually too narrow, and its spin splittings have had only one test against measurement (Sakano et al., arXiv:1205.3005)."}, "notes": ["The bands, and so the gap, were made self-consistent with spin–orbit coupling, with no atom moved.", "The crystal has an inversion, which with time reversal keeps every level twofold, so no band's spins are split.", "The remaining notes are on the crystal's structure and ground state.", "Without spin–orbit coupling, the gap in r²SCAN of a halide of Tl or Pb is typically about 10% too narrow.", "With spin–orbit coupling a gap in r²SCAN is usually too narrow, so it needn't be nearer the real one than the gap without."], "structure": {"cell": {"a": 6.248, "c": 7.674}, "sites": [["Tl", "1a", 0, 0, 0], ["Tl", "2d", "1/3", "2/3", 0.3126], ["Ca", "1b", 0, 0, 0.5], ["Cd", "2d", "1/3", "2/3", 0.83], ["F", "3e", 0.5, 0, 0], ["F", "6i", 0.1646, 0.8354, 0.6718]], "relaxed_in": "r²SCAN", "starting_structure": "a calculated one from the Alexandria database"}, "values": {"r²SCAN_gap_without_the_coupling_eV": 4.67, "r²SCAN_gap_with_the_coupling_eV": 4.48, "valence_top_at": "H", "conduction_bottom_at": "L", "valence_spin_splitting_meV": 0, "valence_spin_splitting_coefficient_α_eV_Å": 0, "conduction_spin_splitting_meV": 0, "conduction_spin_splitting_coefficient_α_eV_Å": 0}, "ground_state": {"method": "r²SCAN", "program": "dft", "energy_above_hull_meV_per_atom": 19, "magnetic_order": "none"}, "notes_on_the_results": {"notes": ["Without the coupling, neither edge is a threefold level that lies clear of the other bands, so no split-off energy is given."]}, "run_times": {"this_property": ["r²SCAN+SOC single point with band energies (15 atoms, 36 k-points, with a search for the band edges over many further k-points): 8 s on 16 vCPUs (AMD EPYC)."]}}